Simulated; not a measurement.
{"formula": "Sr4Ir", "space_group": "Fdd2", "property": "relaxed structure and formation energy", "method": {"name": "r²SCAN", "program": "our DFT code", "known_error": "On alloys and other crystals with few anions or none in our tests, it missed measured formation enthalpies by 0.05 eV per atom and volumes by 1.5% on average. Its competing phases and elements may have used any of our builds. Put on one zero, their energies agreed within 0.13 meV per atom in nine of ten, but about one magnetic run in fifty ended in another state."}, "notes": ["A learned potential took the relaxation's first steps, and DFT finished it. No distortion of lower symmetry was looked for, except any that an order of spins or orbitals brings, so the crystal may be unstable against one.", "The values with spin–orbit coupling rest on a further run, with no atom moved. All the others leave it out. In our tests on six compounds, our DFT code and VASP differed by 0.01 eV per atom on average in the coupling's effect on the formation energy.", "The hull is built from a list of measured and predicted phases of these elements, in the same method. Most of those were relaxed by a learned potential and then loosely by DFT, which in a few left the potential's cell as it was.", "In our tests the cohesive energies of 22 transition metals missed by 0.4 eV per atom on average, and a compound carries its elements' errors in proportion.", "The states at the Fermi level are averaged over about 0.1 eV.", "A label such as Sr1 counts that element's sites, in the structure's order.", "The formation energy is relative to fcc Sr (ferromagnetic in r²SCAN, unlike the real metal; the moments lower that metal by about 8 meV per Sr atom) and fcc Ir."], "values": {"formation_energy_eV_per_atom": -0.158, "energy_above_hull_meV_per_atom": 32, "cohesive_energy_eV_per_atom": 3.02, "band_gap_eV": 0.0, "states_at_fermi_level_per_eV_per_atom": 0.64, "unenhanced_sommerfeld_coefficient_mJ_per_K2_per_mol_of_atoms": 1.52, "density_g_per_cm3": 4.04, "volume_Å3_per_atom": 44.6, "magnetic_order": "none", "formation_energy_with_spin_orbit_eV_per_atom": -0.132, "band_gap_with_spin_orbit_eV": 0.0, "states_at_fermi_level_with_spin_orbit_per_eV_per_atom": 0.65, "dimensions_of_bonding": 3, "is_polar": true, "nearest_neighbours_Å": {"Sr–Ir": 2.87}, "neighbours": {"Sr1": "1 Ir at 2.87 Å", "Sr2": "2 Ir at 2.99 and 3.00 Å (134° apart)", "Ir": "6 Sr (2 at 2.87, 2 at 2.99 and 2 at 3.00 Å) [octahedron]"}, "lowest_mixture_of_other_formulas": [{"formula": "Sr6Ir", "space_group": "Pnma", "share_of_atoms": 0.84, "formation_energy_eV_per_atom": -0.158, "structure_is_from": "Alexandria"}, {"formula": "SrIr", "space_group": "P6_3/mmc", "share_of_atoms": 0.16, "formation_energy_eV_per_atom": -0.361, "structure_is_by_analogy": true}], "energy_above_that_mixture_meV_per_atom": 32}, "structure": {"cell": {"a": 14.098, "b": 14.638, "c": 8.645}, "sites": [["Sr", "16b", 0.1168, 0.0831, 0], ["Sr", "16b", 0.1171, 0.0905, 0.4779], ["Ir", "8a", 0, 0, 0.232]], "relaxed_in": "r²SCAN", "before_relaxation": {"source": "a calculated one from the Alexandria database", "space_group": "Fdd2", "cell": {"a": 14.037, "b": 14.621, "c": 8.598}, "sites": [["Sr", "16b", 0.1189, 0.0821, 0], ["Sr", "16b", 0.1188, 0.0884, 0.4831], ["Ir", "8a", 0, 0, 0.2349]]}}, "notes_on_the_results": {"notes": ["Another structure of this formula, one built by analogy with a form of Eu₄Ir, in space group I4_1/amd, lies 17 meV per atom below the crystal. That structure has a formation energy of −0.175 eV per atom and 41.3 Å³ per atom, and is listed with 10 atoms in its primitive cell. On its own mesh of k-points, that structure's gap is zero in r²SCAN.", "No moments survive from a start with parallel spins. The first, coarse run had moments, which died in the relaxation."]}, "run_times": {"relaxation_and_ground_state": ["The learned potential PET-MAD, first guess at the structure, which DFT may not use (10 atoms): 20 s on 4 vCPUs (AMD EPYC).", "Our DFT code, r²SCAN single point, 3 runs (10 atoms): from 10 s (72 k-points, light settings) to 48 s (72 k-points, spin-polarised, light settings) on 4 vCPUs (AMD EPYC), summing to 85 s.", "Our DFT code, r²SCAN relaxation, 2 runs (10 atoms): 12 s (6×6×6 k-mesh, 4 steps) and 65 s (105 k-points, spin-polarised, 6 steps) on 16 vCPUs (AMD EPYC).", "Our DFT code, r²SCAN single point with band energies (10 atoms, 96 k-points, bands at 95 k-points): 14 s on 16 vCPUs (AMD EPYC).", "Our DFT code, r²SCAN single point with density of states (10 atoms, 45 k-points, 360-point k-mesh for the density of states): 10 s on 16 vCPUs (AMD EPYC).", "Our DFT code, r²SCAN+SOC single point with density of states (10 atoms, 45 k-points, 360-point k-mesh for the density of states): 30 s on 16 vCPUs (AMD EPYC).", "Together these used 42 vCPU-minutes."]}}